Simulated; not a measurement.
{"formula": "Rb2Sr2NpS6", "space_group": "C2/m", "property": "magnetic ordering temperature, exchange couplings and magnons", "method": {"name": "r²SCAN+rVV10 fit to collinear orders' energies, with a classical Monte Carlo", "program": "The DFT code and UppASD 6.0.2", "known_error": "Our tests had too few crystals with such spins to give its error."}, "notes": ["These values belong to the calculated collinear order, which may well not be the real one, and another order would have others.", "The couplings are from the energies of collinear orders, with the relaxed crystal held. 10 runs were made, in cells of up to 22 atoms. The k-meshes have 16 to 20 points.", "The Curie–Weiss temperature is much rougher than an ordering temperature, and can have the wrong sign where couplings compete.", "With the same couplings, quantum spins S would have mean-field and Curie–Weiss temperatures (S + 1)/S times as large as these classical ones.", "The remaining notes are on the crystal's structure and ground state.", "A partly filled 5f shell has several states in r²SCAN, and a calculation can end in one that is up to 0.1 eV per atom above the lowest, with another gap and another ranking of the magnetic orders.", "The ground state's moments on neptunium are the spins alone, without the orbital moments that spin–orbit coupling brings. The real moments on neptunium, and their order, may be quite different, or they may vanish.", "r²SCAN puts the filled 5f levels of neptunium too high and the empty ones too low, so the real gap may be much wider than r²SCAN's.", "r²SCAN+rVV10 can choose the wrong magnetic order, or give one to a crystal that really has none."], "caution": "Some of these results are doubtful; see the notes after them.", "structure": {"cell": {"a": 7.317, "b": 12.346, "c": 8.027, "beta": 108.35}, "sites": [["Rb", "4g", 0, 0.1771, 0], ["Sr", "4h", 0, 0.3357, 0.5], ["Np", "2c", 0, 0, 0.5], ["S", "4i", 0.2185, 0, 0.3061], ["S", "8j", 0.2126, 0.1469, 0.6933]], "relaxed_in": "r²SCAN+rVV10", "starting_structure": "a calculated one from the Alexandria database"}, "values": {"neel_temperature_K": null}, "ground_state": {"method": "r²SCAN+rVV10", "program": "dft", "energy_above_hull_meV_per_atom": 99, "magnetic_order": "antiferromagnetic"}, "notes_on_the_results": {"notes": ["The fit is too poor for any of the figures below to be given as a value. Such a misfit comes from couplings of more than two spins, from orbitals that are filled differently in different orders, or from longer couplings than could be fitted.", "They are fitted to E = −Σ J e·e over pairs of unit vectors, so a positive J favours parallel spins. There are 4 couplings, out to 9.0 Å, which take in those of longer bonds. Of the couplings, 2 are too small to tell from none, and taken as none. The fit misses the energies by 0.23 meV per spin, where those energies span 2.0 meV per spin. The spins are Np 1.0 μB, as their shares of the net moment when all are parallel. Spin–orbit coupling is left out, and the functional describes the f moments of Np badly, so what follows may be far from the truth.", "The chief couplings in meV, each with the first atom's number of such neighbours and how their spins lie: Np–Np −0.40 (4 at 7.18 Å, half opposed), −0.44 (2 at 7.32 Å, opposed).", "All of one atom's couplings add up to: Np +0.87 meV. In such a sum each counts as positive where it favours this order. In the model, parallel spins lie 1.7 meV per spin above this order, with the structure held.", "Cooled in UppASD, the model ends in a spiral or canted state, 0.19 meV per spin below this order. That gain is 29.9% of the cooled state's energy. In that state the Np–Np pairs at 7.18 Å that are parallel in this order have a mean cosine of −0.50, and the Np–Np pairs at 7.18 Å that are opposed in this order have a mean cosine of −0.44. The gain is under twice what the fit misses its own energies by, so it doesn't show which state is really lower.", "In a classical Monte Carlo (UppASD) the cooled state orders at 1.4 K, against 4.8 K in mean field. That state isn't the collinear order that was calculated. In one direction its order has next to no stiffness, since its layers or chains are hardly coupled or since couplings cancel, and a lone layer or chain of such spins never quite orders. So the Monte Carlo's figure is only an estimate: the temperature at which the order spreads across the finite sample that was simulated, or across one of its layers. Whether and where the real crystal orders would depend on its anisotropy and on quantum fluctuations, which are left out. The Curie–Weiss temperature is −9.6 K for these classical spins.", "The remaining notes are on the crystal's structure and ground state.", "The spins lie 7.2 Å or more apart and hardly couple, so they would be paramagnetic at all but the lowest temperatures."]}, "run_times": {"this_property": ["r²SCAN+rVV10 single point, 10 runs (22 atoms, spin-polarised): from 19 s (16 k-points) to 70 s (18 k-points) on 16 vCPUs, summing to 8.6 min.", "UppASD, classical Heisenberg Monte Carlo temperature scan with the model's ground state (2 spins and 6 couplings per cell, supercells of some thousands of spins): 3.5 min on 16 vCPUs (AMD EPYC).", "Together these used 3.2 vCPU-hours."]}}